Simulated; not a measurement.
{"formula": "Ti2Ni3Al", "space_group": "P4/mmm", "property": "plasma frequency and Fermi velocity", "method": {"name": "r²SCAN", "program": "The DFT code and BoltzTraP2 26.3.1", "known_error": "In our tests on 28 metals, its plasma frequencies missed the measured ones by 13% in the median and were mostly too high, most of all in the magnets Fe and FeSn, at 1.7 and 2.6 times the measured."}, "notes": ["BoltzTraP2 interpolated the bands from 1524 irreducible k-points. The sums over the Fermi surface are at 300 K, without spin–orbit coupling. The plasma frequency is Drude's, unscreened. All electrons are taken to have one mean free path λ, which isn't calculated. Correlations that make electrons heavier are left out."], "structure": {"cell": {"a": 2.929, "c": 8.991}, "sites": [["Ti", "2g", 0, 0, 0.1718], ["Ni", "1c", 0.5, 0.5, 0], ["Ni", "2h", 0.5, 0.5, 0.3399], ["Al", "1b", 0, 0, 0.5]], "relaxed_in": "r²SCAN", "starting_structure": "a calculated one from the Alexandria database"}, "values": {"plasma_frequency_eV": 4.72, "rms_fermi_velocity_1e5_m_per_s": 3.55, "resistivity_times_mean_free_path_1e-16_ohm_m2": 8.31, "lowest_plasma_frequency_eV": 3.23, "highest_plasma_frequency_eV": 5.31, "resistivity_times_mean_free_path_along_best_axis_1e-16_ohm_m2": 6.58, "resistivity_times_mean_free_path_along_worst_axis_1e-16_ohm_m2": 17.4}, "ground_state": {"method": "r²SCAN", "program": "dft", "energy_above_hull_meV_per_atom": 101, "magnetic_order": "none"}, "notes_on_the_results": {"notes": ["The plasma frequency is 5.31 eV in the ab plane and 3.23 along c, with a root mean square of 4.72. On their own k-mesh, these sums have 0.87 states per eV and atom at the Fermi level.", "The resistivity times λ is 6.58 × 10⁻¹⁶ Ω m² in the ab plane and 17.4 along c, with a harmonic mean of 8.31."]}, "run_times": {"this_property": ["r²SCAN single point with band energies, 5 runs (6 atoms, 588 k-points): from 17 s (bands at 105 k-points) to 28 s (bands at 320 k-points) on 4 vCPUs (Intel Xeon), summing to 1.9 min.", "r²SCAN single point with band energies, 2 runs (6 atoms, 588 k-points): 10 s (bands at 576 k-points) and 13 s (bands at 1,524 k-points) on 16 vCPUs (Intel Xeon).", "BoltzTraP2, band interpolation and Boltzmann transport, 4 runs (6 atoms, 6 bands): from 4 s (105 irreducible k-points) to 21 s (1,524 irreducible k-points) on 4 vCPUs (AMD EPYC), summing to 36 s.", "Together these used 16 vCPU-minutes."]}}